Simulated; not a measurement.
{"material": "C2/m Ni₃Sn₄(100) on I4/mcm Fe₂B(101)", "family": "joints between two conductors", "design": {"substrate": "Fe2B", "film": "Ni3Sn4", "fit": 1}, "method": "One abrupt interface between two stoichiometric slabs in vacuum, at 0 K, with the film strained to the substrate. Each crystal was relaxed beforehand in r²SCAN+rVV10 in VASP. The learned potential PET-MAD ranked its faces and endings, and with D3 chose the arrangement, and but for a ferromagnet set the film's thinning and inner displacements and each slab's far face, which DFT holds as they are. r²SCAN+rVV10 in our DFT code (PAW, 480 eV, dipole correction) relaxed up to 6 Å on each side of the interface, and the same atoms of each slab alone, for up to three pairs of endings. The values are those of the pair with the highest work of separation less what its two cuts cost in the potential.", "check_against_measurements": {"summary": "The works were compared with published values for 30 pairs. The 6 pairs of solid elements, whose values rest on estimated surface energies, were 0.27 J/m² off (root mean square), but the 24 of a metal on a carbide, nitride or boride, mostly measured as liquid drops and then raised by 28% (the median by which the solid metals' calculated surface energies exceed their liquids' measured surface tensions), were 1.3 J/m² too high on average, and their differences hardly beat predicting none (1.15 against 1.26 J/m²). The work functions of 41 faces, nearly all of elements, were 0.31 eV off, and 0.11 eV too low on average. Works between other compounds, and the distance, are unchecked. About a fifth of the library was added after this comparison: most of its magnets, ordered alloys and semimetals, every crystal of over 24 atoms, and those with Pr, Nd or a noble gas.", "properties": {"work of separation": {"bar": "missed, with an error in a change of 1.18 J/m², against a bar of 0.45 and 1.44 for predicting no change", "least_change_taken_as_resolved": "1.45 J/m²"}, "contact potential": {"bar": "missed, with an error in a change of 0.41 eV, against a bar of 0.30 and 0.82 for predicting no change", "least_change_taken_as_resolved": "0.45 eV"}}}, "known_limit": "Where a line on other endings gives only their values, their warnings weren't printed. Such an ending may have a field, charge in its bands, next to no gap or rearranged atoms, as about half of those in a test of junctions did.", "warnings": ["Nothing tests whether the two crystals would react, or whether this interface could be grown. Other faces, endings or oxygen contents can give very different values."], "substrate": {"formula": "Fe2B", "space_group": "I4/mcm", "lattice_lengths_A": [5.081, 5.081, 4.226], "face": "(101)", "cells_in_the_ending": 1, "outer_planes_before_relaxing": "FeB, Fe at 0.5 Å, FeB at 1.8 Å, Fe at 2.2 Å", "bare_work_function_eV": 4.22}, "film": {"formula": "Ni3Sn4", "space_group": "C2/m", "lattice_lengths_A": [12.135, 4.041, 5.201], "face": "(100)", "cells_in_the_ending": 1, "outer_planes_before_relaxing": "Ni, Sn at 0.8 Å, Sn at 2.0 Å, Ni at 2.5 Å", "bare_work_function_eV": 4.27}, "fit": "3 cells of Ni₃Sn₄(100) on 4 of Fe₂B(101), with [010] along [1-1-1], in 67.2 Å² and 126 atoms; the film is strained by +3.6% and +2.8% in the plane and −2.6% along its normal", "values": {"work_of_separation_J_per_m2": 3.43, "shortest_distance_across_A": 1.94, "contact_potential_eV": 0.04}, "standard_errors": {}, "definitions": {"work_of_separation_J_per_m2": "The energy to part the interface into two relaxed slabs, with the film still strained.", "shortest_distance_across_A": "The shortest distance between an atom of the substrate and one of the film.", "contact_potential_eV": "The film's work function less the substrate's, on the bare faces that join."}, "search": ["the learned potential PET-MAD, with D3's dispersion, relaxed 48 placings of 3 pairs of endings, and has a work of separation of 4.13 J/m² for this one", "Fe₂B ends, before relaxing and in one cell of its face, in FeB, Fe at 0.5 Å, FeB at 1.8 Å, Fe at 2.2 Å", "Ni₃Sn₄ ends, before relaxing and in one cell of its face, in Ni, Sn at 0.8 Å, Sn at 2.0 Å, Ni at 2.5 Å", "the potential has no spin, and was given Cr in place of Fe", "in the search, ferromagnetic Fe₂B kept its bulk's structure throughout"], "other_endings": ["in the same DFT with Ni₃Sn₄ ending in Sn, Ni at 0.8 Å, Sn at 1.7 Å, Sn at 2.9 Å, which ranks 0.77 J/m² behind: contact potential +0.10 eV and work of separation 2.58 J/m²", "in the same DFT with Ni₃Sn₄ ending in Sn, Ni at 0.5 Å, Ni at 1.3 Å, Sn at 1.8 Å, which ranks 0.89 J/m² behind: contact potential +0.16 eV and work of separation 2.45 J/m²"], "bonding": "shortest distance across 1.94 Å (Ni–B, the film's atom first); contacts within 1.17 times their covalent radii and 0.7 Å of both atoms' shortest: Ni–B 4.5 per nm² at 1.94–2.08 Å, Ni–Fe 16.4 per nm² at 2.43–2.65 Å, Sn–B 1.5 per nm² at 2.47 Å, Sn–Fe 16.4 per nm² at 2.57–3.11 Å", "structure": {"cell_A": [[4.168, 0.0, 0.0], [0.116, 16.112, 0.0], [0.0, 0.0, 35.84]], "symbols": "Fe B Fe Fe B Fe Fe B Fe Fe B Fe Fe B Fe Fe B Fe Fe B Fe Fe B Fe Fe B Fe Fe B Fe Fe B Fe Fe B Fe Fe B Fe Fe B Fe Fe B Fe Fe B Fe Fe B Fe Fe B Fe Fe B Fe Fe B Fe Fe B Fe Fe B Fe Fe B Fe Fe B Fe Fe B Fe Fe B Fe Fe B Fe Fe B Fe Sn Sn Ni Ni Sn Sn Ni Sn Sn Ni Ni Sn Sn Ni Sn Sn Ni Ni Sn Sn Ni Sn Sn Ni Ni Sn Sn Ni Sn Sn Ni Ni Sn Sn Ni Sn Sn Ni Ni Sn Sn Ni", "substrate_atoms": 84, "positions_from_the_learned_potential_A": [[1.74, 3.48, 7.06], [1.72, 1.32, 7.33], [3.81, 1.86, 7.6], [3.81, 4.0, 8.69], [0.65, 0.5, 8.96], [1.7, 2.38, 9.23], [3.77, 1.83, 10.31], [0.65, 3.71, 10.58], [1.66, 0.21, 10.85], [1.66, 2.35, 11.94], [3.75, 2.88, 12.21], [3.73, 0.73, 12.48], [1.63, 0.18, 13.56], [2.68, 2.06, 13.83], [0.59, 2.59, 14.1], [3.69, 0.7, 15.19], [1.61, 1.24, 15.46], [2.66, 3.11, 15.73], [0.56, 2.56, 16.81], [0.54, 0.41, 17.08], [2.62, 0.94, 17.35], [2.82, 7.5, 7.06], [2.79, 5.35, 7.33], [0.71, 5.88, 7.6], [0.71, 8.03, 8.69], [1.72, 4.53, 8.96], [2.77, 6.41, 9.23], [0.67, 5.86, 10.31], [1.72, 7.73, 10.58], [2.74, 4.24, 10.85], [2.74, 6.38, 11.94], [0.65, 6.91, 12.21], [0.63, 4.76, 12.48], [2.7, 4.21, 13.56], [3.75, 6.09, 13.83], [1.66, 6.62, 14.1], [0.59, 4.73, 15.19], [2.68, 5.26, 15.46], [3.73, 7.14, 15.73], [1.63, 6.59, 16.81], [1.61, 4.44, 17.08], [3.69, 4.97, 17.35], [3.89, 11.53, 7.06], [3.87, 9.38, 7.33], [1.78, 9.91, 7.6], [1.78, 12.05, 8.69], [2.79, 8.56, 8.96], [3.84, 10.43, 9.23], [1.74, 9.88, 10.31], [2.79, 11.76, 10.58], [3.81, 8.27, 10.85], [3.81, 10.41, 11.94], [1.72, 10.94, 12.21], [1.7, 8.79, 12.48], [3.77, 8.24, 13.56], [0.65, 10.11, 13.83], [2.74, 10.65, 14.1], [1.66, 8.76, 15.19], [3.75, 9.29, 15.46], [0.63, 11.17, 15.73], [2.7, 10.62, 16.81], [2.68, 8.47, 17.08], [0.59, 9.0, 17.35], [0.79, 15.56, 7.06], [0.77, 13.41, 7.33], [2.85, 13.94, 7.6], [2.85, 16.08, 8.69], [3.87, 12.59, 8.96], [0.75, 14.46, 9.23], [2.82, 13.91, 10.31], [3.87, 15.79, 10.58], [0.71, 12.29, 10.85], [0.71, 14.43, 11.94], [2.79, 14.97, 12.21], [2.77, 12.82, 12.48], [0.67, 12.27, 13.56], [1.72, 14.14, 13.83], [3.81, 14.67, 14.1], [2.74, 12.79, 15.19], [0.65, 13.32, 15.46], [1.7, 15.2, 15.73], [3.77, 14.65, 16.81], [3.75, 12.5, 17.08], [1.66, 13.03, 17.35], [1.26, 12.39, 28.78], [3.32, 9.25, 27.86], [3.34, 11.92, 27.11], [1.23, 8.13, 26.39], [1.26, 10.78, 26.01], [3.32, 7.86, 24.82], [1.24, 9.27, 23.99], [3.36, 10.66, 23.24], [1.3, 7.64, 22.11], [1.35, 10.15, 21.55], [3.37, 11.58, 20.91], [3.5, 9.03, 20.16], [1.34, 11.09, 19.16], [3.66, 12.89, 18.95], [1.22, 7.02, 28.78], [3.29, 3.88, 27.86], [3.31, 6.55, 27.11], [1.19, 2.76, 26.39], [1.22, 5.41, 26.01], [3.28, 2.49, 24.82], [1.2, 3.89, 23.99], [3.3, 5.33, 23.31], [1.08, 2.26, 22.18], [1.24, 5.02, 21.67], [3.39, 6.53, 20.94], [3.34, 3.94, 20.48], [1.41, 5.99, 19.32], [3.55, 7.2, 18.36], [1.19, 1.65, 28.78], [3.36, 14.62, 27.86], [3.27, 1.18, 27.11], [1.27, 13.51, 26.39], [1.18, 0.04, 26.01], [3.36, 13.23, 24.82], [1.28, 14.64, 23.99], [3.28, 15.96, 23.05], [1.2, 13.17, 21.61], [1.08, 15.83, 21.32], [3.01, 1.32, 20.77], [2.91, 15.14, 19.54], [0.77, 1.42, 19.23], [2.58, 3.09, 18.28]], "relaxed_positions_A": [[1.74, 3.48, 7.06], [1.72, 1.32, 7.33], [3.81, 1.86, 7.6], [3.81, 4.0, 8.69], [0.65, 0.5, 8.96], [1.7, 2.38, 9.23], [3.77, 1.83, 10.31], [0.65, 3.71, 10.58], [1.66, 0.21, 10.85], [1.66, 2.35, 11.94], [3.75, 2.88, 12.21], [3.73, 0.72, 12.46], [1.63, 0.2, 13.56], [2.73, 2.1, 13.76], [0.63, 2.58, 14.11], [3.63, 0.71, 15.16], [1.54, 1.19, 15.51], [2.65, 3.05, 15.7], [0.55, 2.58, 16.84], [0.57, 0.39, 16.89], [2.66, 0.75, 17.34], [2.82, 7.5, 7.06], [2.79, 5.35, 7.33], [0.71, 5.88, 7.6], [0.71, 8.03, 8.69], [1.72, 4.53, 8.96], [2.77, 6.41, 9.23], [0.67, 5.86, 10.31], [1.72, 7.73, 10.58], [2.74, 4.24, 10.85], [2.74, 6.38, 11.94], [0.65, 6.91, 12.21], [0.64, 4.75, 12.47], [2.71, 4.24, 13.57], [3.79, 6.12, 13.79], [1.69, 6.61, 14.12], [0.55, 4.73, 15.17], [2.63, 5.21, 15.53], [3.71, 7.11, 15.73], [1.61, 6.57, 16.82], [1.68, 4.42, 17.0], [3.76, 4.99, 17.39], [3.89, 11.53, 7.06], [3.87, 9.38, 7.33], [1.78, 9.91, 7.6], [1.78, 12.05, 8.69], [2.79, 8.56, 8.96], [3.84, 10.43, 9.23], [1.74, 9.88, 10.31], [2.79, 11.76, 10.58], [3.81, 8.27, 10.85], [3.81, 10.41, 11.94], [1.72, 10.94, 12.21], [1.71, 8.77, 12.47], [3.78, 8.26, 13.58], [0.7, 10.14, 13.77], [2.76, 10.63, 14.12], [1.6, 8.76, 15.18], [3.68, 9.27, 15.53], [0.65, 11.13, 15.7], [2.72, 10.64, 16.92], [2.72, 8.52, 16.95], [0.69, 9.13, 17.4], [0.79, 15.56, 7.06], [0.77, 13.41, 7.33], [2.85, 13.94, 7.6], [2.85, 16.08, 8.69], [3.87, 12.59, 8.96], [0.75, 14.46, 9.23], [2.82, 13.91, 10.31], [3.87, 15.79, 10.58], [0.71, 12.29, 10.85], [0.71, 14.43, 11.94], [2.79, 14.97, 12.21], [2.78, 12.81, 12.47], [0.67, 12.28, 13.55], [1.75, 14.17, 13.78], [3.81, 14.68, 14.11], [2.68, 12.79, 15.13], [0.59, 13.31, 15.46], [1.7, 15.15, 15.72], [3.77, 14.62, 16.91], [3.79, 12.54, 16.84], [1.67, 13.06, 17.28], [1.28, 12.41, 28.8], [3.34, 9.26, 27.89], [3.36, 11.93, 27.14], [1.25, 8.15, 26.42], [1.27, 10.8, 26.04], [3.33, 7.88, 24.84], [1.25, 9.28, 24.01], [3.38, 10.69, 23.26], [1.3, 7.66, 22.13], [1.37, 10.21, 21.58], [3.43, 11.68, 20.93], [3.5, 9.09, 20.19], [1.4, 11.23, 19.23], [3.58, 12.76, 18.75], [1.24, 7.04, 28.8], [3.3, 3.89, 27.89], [3.32, 6.56, 27.14], [1.21, 2.78, 26.42], [1.23, 5.43, 26.04], [3.29, 2.51, 24.84], [1.21, 3.91, 24.01], [3.31, 5.35, 23.3], [1.11, 2.31, 22.13], [1.23, 5.02, 21.66], [3.37, 6.56, 20.93], [3.32, 3.95, 20.4], [1.35, 6.12, 19.34], [3.47, 7.33, 18.36], [1.2, 1.67, 28.8], [3.38, 14.63, 27.89], [3.28, 1.19, 27.14], [1.28, 13.52, 26.42], [1.2, 0.05, 26.04], [3.37, 13.25, 24.84], [1.29, 14.65, 24.01], [3.32, 16.02, 23.08], [1.26, 13.16, 21.79], [1.15, 15.82, 21.36], [3.08, 1.32, 20.76], [3.13, 14.98, 19.77], [0.84, 1.29, 19.18], [2.59, 3.01, 18.24]], "largest_force_eV_per_A": 0.067}, "run_times": ["structure search with the learned potential PET-MAD and D3 (126 atoms): 329 s on 16 vCPUs (AMD EPYC).", "r²SCAN+rVV10 relaxation of a slab in our DFT code, 7 runs (42 to 126 atoms): 48 to 2,192 s each on 16 vCPUs (AMD EPYC, Intel Xeon).", "r²SCAN+rVV10 single point of a slab in our DFT code, 3 runs (126 atoms): 297 to 382 s each on 60 vCPUs (AMD EPYC).", "r²SCAN+rVV10 single point of a slab in our DFT code, 4 runs (42 to 84 atoms): 35 to 162 s each on 16 vCPUs (AMD EPYC).", "r²SCAN+rVV10 single point of a slab in our DFT code, with no result as it stopped with an error, 6 runs: 378 to 466 s each on 16 vCPUs (AMD EPYC)."]}